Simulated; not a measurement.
{"formula": "Cs2W3O9(TeO3)", "space_group": "P6_3", "property": "relaxed structure and ground state", "method": {"name": "vdW-DF-cx", "program": "VASP 6.6.1", "in_general": "The crystal is relaxed with density functional theory in VASP, a plane-wave PAW code, using vdW-DF-cx, a nonlocal van der Waals functional, with spin. DFT starts from a learned potential's guess (PET-MAD or PET-OMat) where that lies near the starting structure, and from the starting structure too where the guess goes far. A few collinear magnetic orders are tried wherever a moment survives, and the relaxation keeps the starting symmetry unless such an order lowers it. All this is at 0 K, for perfectly ordered crystals, without zero-point energy, spin–orbit coupling or a Hubbard U. VASP gives the energies, forces and stresses, and our own optimiser moves the atoms and the cell, with the stress corrected for the finite cutoff."}, "structure": {"cell": {"a": 7.352, "c": 12.303}, "sites": [["Cs", "2b", "1/3", "2/3", 0], ["Cs", "2b", "1/3", "2/3", 0.3564], ["W", "6c", 0.1493, 0.3379, 0.6627], ["Te", "2a", 0, 0, 0.422], ["O", "6c", 0.0903, 0.5484, 0.6265], ["O", "6c", 0.1218, 0.2479, 0.1723], ["O", "6c", 0.1267, 0.8637, 0.4971], ["O", "6c", 0.1943, 0.3847, 0.8033]], "relaxed_in": "vdW-DF-cx", "starting_structure": "a measured one from the Crystallography Open Database", "before_relaxation": {"space_group": "P6_3", "cell": {"a": 7.328, "c": 12.408}, "sites": [["Cs", "2b", "1/3", "2/3", 0], ["Cs", "2b", "1/3", "2/3", 0.3569], ["W", "6c", 0.1459, 0.3387, 0.6635], ["Te", "2a", 0, 0, 0.4269], ["O", "6c", 0.0883, 0.5483, 0.6253], ["O", "6c", 0.1226, 0.2493, 0.1731], ["O", "6c", 0.1284, 0.8664, 0.4988], ["O", "6c", 0.1942, 0.39, 0.8012]]}}, "values": {"volume_Å3_per_atom": 16.0, "density_g_per_cm3": 6.56, "formation_energy_eV_per_atom": -2.114, "band_gap_eV": 2.77, "least_direct_gap_eV": 2.8, "magnetic_order": "none"}, "measured": ["Measured at an unlisted temperature: a = 7.328 Å and c = 12.408 Å (Zhao et al., Crystal Growth & Design, 2015; COD 4513481). The relaxed volume is 0.2% smaller. In the measured cell, the relaxed fractional coordinates put every atom within 0.06 Å of its measured place."], "notes_on_the_results": {"notes": ["Relaxed Cs₂W₃O₉(TeO₃): space group P6_3, 36 atoms in the primitive cell, 16.00 Å³ per atom, 6.56 g/cm³", "Neighbours: Cs1 has 9 O (3 at 3.01, 3 at 3.11 and 3 at 3.41 Å) [6 more O at 3.67 to 3.74 Å]. Cs2 has 15 O (3 at 3.10 and 12 at 3.50 to 3.76 Å) [3 more O at 3.91 Å]. W has 6 O at 1.76 to 2.10 Å [WO₆ octahedron, uneven bonds, angles 81 to 100°]. Te has 3 O at 1.91 Å [TeO₃ trigonal pyramid]. O1 has 2 W at 1.86 and 2.01 Å (140° apart) and 1 Cs at 3.11 Å. O2 has 2 W at 1.85 and 2.02 Å (149° apart) and 2 Cs at 3.41 and 3.50 Å. O3 has 1 Te at 1.91 Å, 1 W at 2.10 Å (Te–O–W 132°) and 1 Cs at 3.10 Å. O4 has 1 W at 1.76 Å and 3 Cs (1 at 3.01, 1 at 3.73 and 1 at 3.76 Å). The shortest W–W distance is 3.63 Å.", "Formation energy: −2.114 eV per atom, from bcc Cs (space group Im-3m), bcc W (space group Im-3m), trigonal Te (space group P3_121) and O₂ molecules.", "Magnetism: no moments survive from a start with parallel spins.", "Band gap (vdW-DF-cx): 2.77 eV, indirect, from K to Γ. The least direct gap is 2.80 eV, at K."]}, "run_times": {"this_calculation": ["The learned potential PET-MAD, first guess at the structure, which DFT may not use (36 atoms): 14 s on 4 vCPUs (Intel Xeon).", "VASP, vdW-DF-cx single point (36 atoms, 18 k-points, spin-polarised, light settings): 5.0 min on 32 vCPUs (AMD EPYC).", "The learned potential PET-OMat, finite-difference Hessian to precondition DFT's relaxation, 3 runs (36 atoms): 11 to 16 s each on 4 vCPUs (Intel Xeon), summing to 42 s.", "VASP, vdW-DF-cx relaxation, 3 runs (36 atoms): from 9.6 min (18 k-points, 4 steps) to 12 min (18 k-points, 5 steps) on 32 vCPUs (AMD EPYC), summing to 33 min.", "VASP, vdW-DF-cx single point with band energies (36 atoms, 18 k-points, bands at 33 k-points): 7.4 min on 32 vCPUs (AMD EPYC).", "Together these used 24 vCPU-hours."]}}